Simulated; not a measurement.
{"material": "amorphous Sb₄₆S₅₄", "nominal_atomic_percent": {"S": 54.0, "Sb": 46.0}, "how_its_cells_were_made": "A learned potential (a NEP) cooled 6 melts of about 100 atoms (starting temperature 1200 K) at 0.7 to 2.1 K/ps, under 0.3 GPa, and another, PET-MAD, annealed them. VASP, in r²SCAN+rVV10 without spin, then relaxed each glass's atoms and volume at 0 K. The melts were cooled under a load, which was chosen to bring six trial glasses near their measured densities. So fast a quench leaves more disorder than a real glass has, and the composition may really crystallise or unmix.", "cell": "Number 6 of 6. One cell's values scatter about the glass's.", "atoms_in_the_cell": {"S": 54, "Sb": 46}, "structure": {"method": "A learned potential's quench, last relaxed in r²SCAN+rVV10 by our DFT code.", "cubic_cell_side_angstrom": 14.197, "positions_angstrom": {"S": [[7.02, 4.5, 11.95], [9.06, 9.87, 12.82], [10.57, 9.35, 6.62], [13.02, 11.52, 4.32], [6.91, 10.79, 6.29], [8.68, 1.71, 13.14], [5.82, 7.53, 10.26], [2.29, 7.36, 4.01], [0.35, 9.12, 6.63], [7.21, 7.65, 7.21], [10.92, 0.22, 4.85], [13.89, 9.41, 1.6], [13.87, 4.0, 11.55], [2.93, 10.06, 12.7], [3.86, 10.43, 8.81], [0.03, 0.87, 13.38], [11.6, 12.48, 13.36], [2.31, 0.83, 4.41], [8.03, 1.71, 2.45], [9.8, 4.96, 3.33], [7.12, 4.71, 5.64], [3.91, 6.61, 12.94], [0.0, 6.73, 13.3], [5.09, 8.12, 1.53], [11.61, 4.16, 0.18], [9.79, 12.51, 7.85], [2.32, 4.09, 6.74], [12.93, 13.89, 7.99], [5.25, 4.11, 8.89], [1.06, 12.55, 10.52], [5.34, 2.3, 0.09], [4.06, 0.1, 7.3], [3.22, 7.12, 7.89], [13.45, 0.76, 2.41], [7.26, 1.15, 6.03], [9.61, 7.41, 9.88], [1.74, 11.97, 6.36], [11.28, 1.14, 11.22], [1.72, 12.27, 2.0], [7.41, 12.51, 3.39], [7.95, 12.93, 0.06], [10.26, 5.18, 7.16], [2.37, 1.88, 10.15], [8.62, 7.73, 1.65], [11.22, 10.62, 10.25], [4.72, 2.97, 3.54], [8.38, 2.19, 9.41], [13.42, 2.8, 5.34], [13.38, 3.24, 8.68], [10.45, 10.68, 2.06], [3.31, 13.71, 12.99], [13.34, 5.84, 2.68], [0.27, 8.83, 9.75], [2.93, 5.04, 1.6]], "Sb": [[13.99, 6.47, 9.11], [5.31, 10.63, 12.74], [9.61, 3.08, 11.35], [7.46, 3.57, 0.02], [13.99, 1.66, 10.72], [5.23, 5.23, 2.42], [6.4, 13.72, 7.85], [4.46, 6.59, 4.94], [9.14, 13.66, 2.12], [1.02, 10.36, 4.62], [5.69, 1.1, 2.19], [3.57, 13.05, 5.21], [13.38, 0.27, 4.87], [10.76, 0.56, 7.36], [3.18, 13.78, 10.49], [2.79, 7.43, 0.79], [11.61, 8.41, 2.08], [14.06, 4.33, 13.94], [11.49, 5.86, 10.4], [11.04, 7.61, 4.98], [8.02, 8.18, 4.03], [5.54, 2.85, 6.12], [8.94, 10.92, 4.78], [8.24, 10.12, 0.98], [5.88, 11.18, 9.86], [5.03, 3.13, 11.13], [8.24, 5.84, 8.53], [0.76, 2.18, 7.21], [11.89, 7.45, 12.78], [1.66, 0.54, 1.99], [13.37, 11.79, 1.87], [12.0, 11.34, 7.97], [13.57, 6.95, 6.23], [8.02, 9.72, 8.24], [13.15, 9.79, 11.55], [9.42, 12.27, 12.28], [3.46, 8.32, 10.06], [5.29, 9.12, 3.81], [9.35, 3.66, 5.46], [6.72, 0.76, 10.52], [11.86, 3.83, 2.65], [6.07, 7.77, 12.67], [2.88, 4.96, 8.96], [11.81, 0.76, 13.64], [1.45, 12.11, 12.93], [0.97, 5.28, 4.32]]}}, "density": {"method": "The volume that VASP's r²SCAN+rVV10 gave after the learned potential's quench.", "known_error": "It was about 4% under the measured density in 32 chalcogenide glasses and films.", "g_per_cm3": 4.26}, "thermal_conductivity": {"method": "Calculated by the harmonic theory of Allen and Feldman, in r²SCAN+rVV10 without spin, by our plane-wave PAW DFT code. That relaxed the cell's atoms again at its volume, to 0.003 eV/Å, and found its force constants by perturbation theory, at 300 eV and Γ. They were interpolated to 4×4×4 wavevectors, with the long-ranged forces of the Born charges. A mode's diffusivity sums its couplings to the others by the heat flux, and we gave that sum's delta function a Gaussian's standard deviation of 0.44 meV, which is four spacings of the lower half of the modes. The modes have Bose–Einstein statistics, and the structure is frozen at every temperature. Anharmonicity, the long free paths of sound waves, any electrons' heat and a film's interfaces are left out.", "known_error": "It usually reads low, and it failed its check on changes. For about 35 chalcogenide glasses and films at room temperature, it gave a median of about 0.75 of the measured value, and 0.6 to 1.15 for eight in ten. Most bulk selenides read about 0.7, as did Ge₂Sb₂Te₅, the best-measured film, while one laboratory's films and two Te-rich glasses mostly read high. It followed the changes among bulk Ge–Ga–Se glasses, but among like tellurides it did worse than assuming none. Other temperatures are unchecked, and many such glasses soften or crystallise below 600 K.", "at_300_k_w_per_m_k": 0.207, "along_x_y_and_z_at_300_k_w_per_m_k": [0.197, 0.204, 0.221], "by_temperature_w_per_m_k": {"100 K": 0.166, "150 K": 0.187, "200 K": 0.198, "250 K": 0.204, "300 K": 0.207, "400 K": 0.211, "500 K": 0.213, "600 K": 0.214}}, "dielectric_response": {"method": "Perturbation theory in r²SCAN+rVV10 by our DFT code, on one shifted k-point, with the ions' part from the harmonic modes at Γ. One soft mode can dominate that part in a cell.", "known_error": "These weren't checked against measurements, and defect levels in a quenched cell's gap can inflate them. In 99 chalcogenide cells the electronic constant was a median 6% above that of a method in VASP, and the static one 9%. In this cell, the program warned that the k-points may be too few for this response.", "electronic_dielectric_constant": 9.41, "static_dielectric_constant": 22.2, "mean_born_charges_e": {"S": -2.2, "Sb": 2.58}}, "notes_on_the_results": {"remarks": ["1 of the 6 melts showed Bragg peaks at first, and ended amorphous only when cooled again, faster."]}, "run_times": ["r²SCAN+rVV10 relaxation, perturbation theory with a field and Allen–Feldman sums in our DFT code (100 atoms): 753 s on 16 vCPUs (AMD EPYC)."]}